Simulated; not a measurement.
{"formula": "C13H13NOS", "space_group": "P2_1", "property": "refractive index and optical absorption", "method": {"name": "r²SCAN+rVV10 by independent particles, moved to HSE06's gap, without excitons, local fields, phonons or spin–orbit coupling", "program": "dft", "known_error": "In our tests on three crystals of molecules or rare-gas atoms the refractive index was 6 to 9% too high, partly because their relaxed cells are denser than the measured ones."}, "notes": ["Local fields, which are strong in a molecule or a molecular ion, would lower the index most along its bonds, and can halve the birefringence, though they hardly changed a carbonate's.", "The onsets rest on HSE06's gap, which is too narrow in such crystals, and leave out excitons, which lower a real edge and so take back much of that error, or reverse it. In our two tests, that gap lay 0.3 and 0.4 eV above the measured edge of absorption.", "Coordinates of k are in the reciprocal axes of the conventional cell.", "The remaining notes are on the crystal's structure and ground state.", "In a crystal of molecules, the gap in r²SCAN+rVV10 was typically 35 to 45% narrower than by G₀W₀ in our tests."], "structure": {"cell": {"a": 6.033, "b": 12.124, "c": 7.827, "beta": 94.67}, "sites": [["C", "2a", 0.0315, 0, 0.0257], ["C", "2a", 0.0628, 0.5665, 0.3136], ["C", "2a", 0.0684, 0.9628, 0.21], ["C", "2a", 0.0829, 0.709, 0.7318], ["C", "2a", 0.086, 0.8368, 0.2277], ["C", "2a", 0.1453, 0.0865, 0.7699], ["C", "2a", 0.1479, 0.2036, 0.3335], ["C", "2a", 0.1773, 0.4796, 0.059], ["C", "2a", 0.1927, 0.0537, 0.9394], ["C", "2a", 0.2079, 0.7996, 0.7181], ["C", "2a", 0.2245, 0.5127, 0.2276], ["C", "2a", 0.2948, 0.1192, 0.3468], ["C", "2a", 0.4483, 0.9389, 0.3232], ["H", "2a", 0.0068, 0.7953, 0.1156], ["H", "2a", 0.0127, 0.8081, 0.3426], ["H", "2a", 0.0743, 0.4872, 0.722], ["H", "2a", 0.1005, 0.5927, 0.4449], ["H", "2a", 0.1395, 0.8742, 0.6581], ["H", "2a", 0.1609, 0.6376, 0.7945], ["H", "2a", 0.2169, 0.281, 0.3842], ["H", "2a", 0.2711, 0.1287, 0.7031], ["H", "2a", 0.3033, 0.4372, -0.0081], ["H", "2a", 0.3548, 0.0712, 0.004], ["H", "2a", 0.3864, 0.4963, 0.2931], ["H", "2a", 0.3805, 0.8013, 0.7688], ["H", "2a", 0.4621, 0.1349, 0.4029], ["O", "2a", 0.3681, 0.4652, 0.6139], ["N", "2a", 0.268, 0.0091, 0.2999], ["S", "2a", 0.3797, 0.8047, 0.2481]], "relaxed_in": "r²SCAN+rVV10", "starting_structure": "a measured one from the Crystallography Open Database"}, "values": {"refractive_index_at_long_wavelengths": 1.82, "electronic_permittivity": 3.32, "refractive_index_at_589_nm": 1.89, "refractive_index_at_589_nm_by_polarisation": {"at 10° from c": 1.72, "along b": 1.95, "nearly perpendicular to the bc plane": 2.0}, "birefringence_at_long_wavelengths": 0.232, "birefringence_at_589_nm": 0.278, "abbe_number": 14, "onset_of_direct_absorption_at_1_per_μm_eV": 3.94, "onset_above_band_gap_eV": 0.05, "onset_of_direct_absorption_at_10_per_μm_eV": 3.95, "direct_absorption_at_589_nm_per_μm": 0, "efficiency_of_an_ideal_solar_cell_0.5_μm_thick_by_direct_absorption_percent": 0.1}, "ground_state": {"method": "r²SCAN+rVV10", "program": "dft", "energy_above_hull_meV_per_atom": 200, "magnetic_order": "none"}, "notes_on_the_results": {"notes": ["Every transition is moved up by 0.79 eV, which makes the least direct gap 3.94 eV, as in HSE06. The band gap in HSE06 is 3.89 eV, and without phonons nothing is absorbed between the two.", "The transition across r²SCAN+rVV10's least direct gap, at the zone-boundary point k = (0.5, 0, 0), is allowed: its Kane energy 2|p|²/m is 1.31 eV, as a mean over polarisations.", "Some polarisation reaches 1 per μm at 3.94 eV, and at 4.04 eV all of them do, a spread of 0.10 eV. The first polarisation lies along b and the last perpendicular to the ab plane, 90° apart.", "Up to 11 eV, the mean ε₂, smoothed by 0.1 eV, has peaks of 9.2 at 4.1 eV, 1.1 at 5.2 eV, 5.2 at 6.0 eV and 2.1 at 9.2 eV.", "The remaining notes are on the crystal's structure and ground state.", "Its volume ends 8% smaller than in the measured structure from which it began. The calculation leaves out thermal and zero-point expansion."]}, "run_times": {"this_property": ["HSE06 single point with band energies (58 atoms, 12 k-points, bands at 7 k-points): 33 s on 16 vCPUs (AMD EPYC).", "r²SCAN+rVV10 single point with independent-particle optics (58 atoms, 36 k-points, 18-point k-mesh for the optics, 221 bands, k·p interpolation between the k-points): 88 s on 16 vCPUs (Intel Xeon).", "r²SCAN+rVV10 single point with independent-particle optics (58 atoms, 36 k-points, 1 k-point for the optics, 81 empty bands): 42 s on 16 vCPUs (Intel Xeon).", "Together these used 43 vCPU-minutes."]}}